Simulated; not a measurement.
{"formula": "Mg3ZnO4", "space_group": "R-3m", "property": "effective masses", "method": {"name": "r²SCAN without spin–orbit coupling or phonons, as the bare bands' conductivity masses, averaged over each edge's carriers at 300 K", "program": "The DFT code and BoltzTraP2 26.3.1", "known_error": "We have no test on bands as narrow as its holes', whose masses depend strongly on the functional, and whose real carriers often hop as small polarons, while in our tests the electrons' masses of 12 semiconductors were 8% off HSE06's."}, "notes": ["A carrier's mass is the harmonic mean over directions.", "The distance to the next band is the least at one k-point, among the states within 0.1 eV of the edge.", "Coordinates of k are in the reciprocal axes of the conventional cell.", "The remaining notes are on the crystal's structure and ground state.", "The gap in r²SCAN is typically 20 to 30% too narrow, by our tests."], "structure": {"cell": {"a": 2.987, "c": 29.208}, "sites": [["Mg", "3a", 0, 0, 0], ["Mg", "6c", 0, 0, 0.2503], ["Zn", "3b", 0, 0, 0.5], ["O", "6c", 0, 0, 0.1237], ["O", "6c", 0, 0, 0.3748]], "relaxed_in": "r²SCAN", "starting_structure": "a calculated one from the Materials Project"}, "values": {"electron_mass_mₑ": 0.38, "electron_masses_by_direction_mₑ": {"in the ab plane": 0.36, "along c": 0.42}, "electron_density_of_states_mass_mₑ": 0.37, "effective_density_of_conduction_states_at_300_K_per_cm3": 5.7e+18, "conduction_bottom_at": "Γ", "distance_to_the_next_conduction_band_eV": 2.44, "hole_mass_mₑ": 3.1, "hole_masses_by_direction_mₑ": {"in the ab plane": 2.2, "along c": 32}, "hole_density_of_states_mass_mₑ": 5.5, "effective_density_of_valence_states_at_300_K_per_cm3": 3.3e+20, "valence_top_at": "zone-boundary point k = (0, 0, 1.5)", "distance_to_the_next_valence_band_eV": 0.0}, "ground_state": {"method": "r²SCAN", "program": "dft", "energy_above_hull_meV_per_atom": 26, "magnetic_order": "none"}, "notes_on_the_results": {"notes": ["Two bands meet at the valence top."]}, "run_times": {"this_property": ["r²SCAN single point with band energies, 6 runs (8 atoms, 128 k-points): from 4 s (bands at 88 k-points) to 7 s (bands at 320 k-points) on 4 vCPUs (AMD EPYC), summing to 33 s.", "BoltzTraP2, band interpolation and Boltzmann transport (8 atoms, 6 bands, 405 irreducible k-points): 53 s on 4 vCPUs (AMD EPYC).", "Together these used 5.7 vCPU-minutes."]}}